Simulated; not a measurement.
{"formula": "AgCd2GaSe4", "space_group": "I-42m", "property": "point defect", "of": {"defect": "Se vacancy"}, "method": {"name": "DD-RSH-CAM supercell at one k-point, with the atoms held where r²SCAN+rVV10 left them after a search in PBEsol, and corrected for its size", "program": "VASP 6.6.1, with our DFT code for the band gap and the permittivities, and pydefect 0.10.1 for the correction", "known_error": "Seven anion vacancies' levels were 0.2 eV from measured ones on average."}, "notes": ["Charges from +2 to −2 were calculated, in a supercell of 48 atoms whose images lie 11.2 Å apart. There, at one mean-value k-point, away from Γ, VASP relaxed 14 defect structures with PBEsol, and then, with r²SCAN+rVV10, the best at each charge that the defect held. A relaxation stops, often at its first step in the second functional, once it is predicted to gain under 4 meV more in the first or 8 meV in the second, and that gain is counted. One that runs out of steps may have up to 50 meV left. The size correction (after Kumagai and Oba) uses a static permittivity of 10.1 to 10.2 by axis.", "Only the nearest neighbours are listed, so longer bonds may be left out.", "The remaining notes are on the crystal's structure and ground state.", "r²SCAN+rVV10 puts Cu's and Ag's filled d levels too high, so such a compound's gap is typically 0.6 to 1.1 eV too narrow, and can close."], "values": {"host_band_gap_eV": 1.94, "stable_charges": [2, 0], "transition_levels": [{"charges": "+2/0", "above_valence_band_eV": 1.16, "below_conduction_band_eV": 0.78}]}, "structure": {"cell": {"a": 6.053, "c": 11.533}, "sites": [["Ag", "2a", 0, 0, 0], ["Cd", "4d", 0, 0.5, 0.25], ["Ga", "2b", 0, 0, 0.5], ["Se", "8i", 0.2334, 0.2334, 0.383]], "relaxed_in": "r²SCAN+rVV10", "starting_structure": "a calculated one from the Alexandria database"}, "ground_state": {"method": "r²SCAN+rVV10", "program": "our DFT code", "energy_above_hull_meV_per_atom": 2, "magnetic_order": "none"}, "notes_on_the_results": {"notes": ["VASP then ran DD-RSH-CAM on six of the defect's structures and on the perfect cell, with the atoms held. Those are the states that were stable in r²SCAN or might become so, and the hybrid hasn't tested any other charge. The valence-band top is the perfect cell's highest level, moved by r²SCAN's step from its k-point to the true top, and the gap of 1.9 eV is DD-RSH-CAM's by our DFT code. DD-RSH-CAM's share of exact exchange falls from 100% at short range to 14% at long range, which is the inverse of the crystal's electronic permittivity, and is half way between at 0.4 Å.", "As the Fermi level rises through the gap, the defect's charge goes from +2 to 0. (+2/0) lies 1.16 eV above the valence-band top and 0.78 eV below the conduction-band bottom. It takes more than one electron at once (negative U), and there the charge +1 lies 0.38 eV higher. No negative state was found to be stable in the gap (though the crossing (0/−1) lies only 0.11 eV inside the conduction band).", "Counting from the valence-band top, the study from r²SCAN+rVV10's energies, in HSE06's gap of 1.4 eV, has (+2/0) at 0.54 eV. That puts (+2/0) 0.91 eV below HSE06's conduction-band bottom.", "At a charge of +2, its nearest Ga (at first 2.41 Å away) moves about 0.65 Å outwards, its 2 nearest Cd (at first 2.64 Å away) move about 0.7 Å outwards, and its nearest Ag (at first 2.65 Å away) moves about 0.6 Å outwards. At a charge of 0, one Ag atom nearby moves 1.5 Å towards the site, and then has 1 Ga at 2.69 Å, 2 Cd at 2.87 Å and 2 Se at 2.97 Å."]}, "run_times": {"this_property": ["Our DFT code, r²SCAN DFPT permittivity and Born charges with their ground state (8 atoms, 5×5×5 k-mesh, further k-points of its own for the field's response): 40 s on 16 vCPUs (AMD EPYC).", "Our DFT code, RPA@r²SCAN dielectric matrix at one q-point with its ground state (8 atoms, 4 k-points, 881 empty bands, 150 eV screening cutoff): 19 s on 16 vCPUs (AMD EPYC).", "Our DFT code, DD-RSH-CAM single point (8 atoms, 75 k-points): 60 s on 16 vCPUs (AMD EPYC).", "Our DFT code, DD-RSH-CAM's screened stand-in single point with band energies (8 atoms, 75 k-points, bands at 1 k-point): 71 s on 16 vCPUs (AMD EPYC).", "Our DFT code, r²SCAN single point, 2 runs (8 atoms): 9 s (75 k-points) and 14 s (200 k-points) on 4 vCPUs (AMD EPYC).", "Our DFT code, r²SCAN single point with band energies, 3 runs (8 atoms, 5×5×5 k-mesh): from 10 s (bands at 3 k-points) to 25 s (bands at 70 k-points) on 4 vCPUs (AMD EPYC), summing to 47 s.", "Our DFT code, HSE06 single point with band energies (8 atoms, 75 k-points, bands at 1 k-point): 47 s on 16 vCPUs (AMD EPYC).", "Our DFT code, r²SCAN DFPT Γ-point phonons, permittivity and Born charges with their ground state (8 atoms, 5×5×5 k-mesh, further k-points of its own for the field's response): 67 s on 16 vCPUs (AMD EPYC).", "pydefect, finite-size charge corrections, 23 runs: 2 to 4 s each on 4 vCPUs, summing to 68 s.", "Its runs, timed or not, include those on the perfect crystal, and the semilocal search for the defect's structures."]}}